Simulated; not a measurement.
{"formula": "Rh4SiP", "space_group": "R-3m", "property": "relaxed structure and formation energy", "method": {"name": "r²SCAN", "program": "dft", "known_error": "On alloys and other crystals with few anions or none in our tests, it missed measured formation enthalpies by 0.05 eV per atom and volumes by 1.5% on average. Its competing phases and elements may have used any of our builds. Put on one zero, their energies agreed within 0.13 meV per atom in nine of ten, but about one magnetic run in fifty ended in another state."}, "notes": ["A learned potential took the relaxation's first steps, and DFT finished it. No distortion of lower symmetry was looked for, except any that an order of spins or orbitals brings, so the crystal may be unstable against one.", "The hull is built from a list of measured and predicted phases of these elements, in the same method. Most of those were relaxed by a learned potential and then loosely by DFT, which in a few left the potential's cell as it was.", "In our tests the cohesive energies of 22 transition metals missed by 0.4 eV per atom on average, and a compound carries its elements' errors in proportion.", "The states at the Fermi level are averaged over about 0.1 eV.", "A label such as Rh1 counts that element's sites, in the structure's order.", "The formation energy is relative to fcc Rh, diamond Si and black P (measured enthalpies usually start from red P or else from white P, which lies higher).", "Our list of phases has no other structure of this formula, so none was compared."], "structure": {"cell": {"a": 3.924, "c": 19.105}, "sites": [["Rh", "6c", 0, 0, 0.127], ["Rh", "6c", 0, 0, 0.3771], ["Si", "3a", 0, 0, 0], ["P", "3b", 0, 0, 0.5]], "relaxed_in": "r²SCAN", "before_relaxation": {"source": "a guess, made by putting other elements into another crystal's structure, and relaxing or resizing it with learned potentials", "space_group": "R-3m", "cell": {"a": 3.911, "c": 19.162}, "sites": [["Rh", "6c", 0, 0, 0.1269], ["Rh", "6c", 0, 0, 0.3771], ["Si", "3a", 0, 0, 0], ["P", "3b", 0, 0, 0.5]]}}, "values": {"formation_energy_eV_per_atom": -0.81, "energy_above_hull_meV_per_atom": 0, "cohesive_energy_eV_per_atom": 5.78, "band_gap_eV": 0.0, "states_at_fermi_level_per_eV_per_atom": 0.44, "unenhanced_sommerfeld_coefficient_mJ_per_K2_per_mol_of_atoms": 1.03, "density_g_per_cm3": 9.2, "volume_Å3_per_atom": 14.15, "magnetic_order": "none", "dimensions_of_bonding": 3, "is_polar": false, "nearest_neighbours_Å": {"Rh–P": 2.35, "Rh–Si": 2.41}, "neighbours": {"Rh1": "3 P at 2.39 Å, 1 Si at 2.43 Å and 6 Rh (3 at 2.72 and 3 at 2.77 Å)", "Rh2": "1 P at 2.35 Å, 3 Si at 2.41 Å and 6 Rh (3 at 2.77 and 3 at 2.81 Å)", "Si": "8 Rh (6 at 2.41 and 2 at 2.43 Å) [cube]", "P": "8 Rh (2 at 2.35 and 6 at 2.39 Å) [PRh₈ cube]"}, "shortest_distances_of_other_pairs_Å": {"Si–Si": 3.92}, "lowest_mixture_of_other_formulas": [{"formula": "Rh2P", "space_group": "Fm-3m", "share_of_atoms": 0.5, "formation_energy_eV_per_atom": -0.844, "structure_is_from": "the Materials Project"}, {"formula": "Rh2Si", "space_group": "Pnma", "share_of_atoms": 0.5, "formation_energy_eV_per_atom": -0.748, "structure_is_from": "the Materials Project"}], "energy_above_that_mixture_meV_per_atom": -14}, "notes_on_the_results": {"notes": ["Through its 3 P, Rh1 shares edges with 3 Rh, and corners with 15 Rh (Rh–P–Rh 72 to 180°). Through its 1 P, Rh2 shares corners with 7 Rh (Rh–P–Rh 72 to 180°). That count leaves out Si.", "The relaxed crystal is itself among the listed phases, one built by analogy with a form of Rh₄AsP.", "No lower state came from starting with parallel spins."]}, "run_times": {"relaxation_and_ground_state": ["The learned potential PET-MAD, first guess at the structure, which DFT may not use (6 atoms): 10 s on 4 vCPUs (Intel Xeon).", "r²SCAN single point, 5 runs (6 atoms): from 4 s (108 k-points, spin-polarised) to 10 s (1,323 k-points) on 4 vCPUs (AMD EPYC), summing to 36 s.", "r²SCAN relaxation (6 atoms, 500 k-points, 6 steps): 16 s on 4 vCPUs (AMD EPYC).", "r²SCAN single point with band energies (6 atoms, 500 k-points, bands at 266 k-points): 13 s on 4 vCPUs (AMD EPYC).", "Together these used 5.0 vCPU-minutes."]}}